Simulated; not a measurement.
{"material": "amorphous SiO₂/largely crystalline HfO₂ with an oxide layer of 50% Lu and 50% V", "family": "dipole layers between amorphous silica and largely crystalline hafnia", "design": {"dopant": "V", "codopant": "Lu", "share": 50}, "added_cations_1e14_per_cm2": {"Lu": 3.63, "V": 3.63}, "method": "Learned potentials made this structure. NEP89 quenched the two films, and PET-MAD relaxed them, and then, with every mass set to 25 u, melted the middle of the stack at 5000 K, held it at 3200 K for 4.5 ps, cooled it to 1400 K in 9 ps and then to 100 K, and relaxed it. r²SCAN at 500 eV (PAW, Γ point, dipole correction) then relaxed it for up to 12 steps, towards 0.12 eV/Å. Atoms tagged 0 stayed where the potentials put them, and those tagged 2 moved as one body. The undoped stacks' and crystalline oxides' values were calculated beforehand in the DFT code, with the same PAW files. A threshold shift is the vacuum step of a blank, which is the same stack with a layer of HfO₂, less this stack's.", "check_against_measurements": "This method missed its check: for six elements, differences between mean shifts were 0.32 V off, where 0.25 was allowed and predicting no change gives 0.44. That supports a large change's direction, and not its size. The other quantities are unchecked. No measured shift was compared for Lu. No measured shift was compared for V.", "limits": "There is no silicon channel, gate metal or fixed charge, and the layer was put at the interface by hand. The potentials have no explicit long-range electrostatics. PET-MAD's energies favour large dipoles more than r²SCAN's do, so it probably exaggerates differences between layers. The slab's free faces can set its gap. The melt's height is fixed by an assumed volume for each oxide, which the added thickness mostly repeats.", "note": "This is one small glass. Its step scatters from glass to glass by 0.6 to 1.2 V, depending on the layer, so only the mean of many is a prediction. A state's shares are as the DFT code divides it among the atoms, and another division would give other shares.", "zero_of_the_shifts": "The blank only adds HfO₂ to HfO₂, which should shift nothing, yet its vacuum step lies 0.26 ± 0.05 V from that of the stack with no layer, for an unknown cause. So the zero of these shifts is unsure by about that much, and those from the blank were mostly more negative than the measured ones. This layer's mean shift is negative from the blank and positive from the stack with no layer, so the calculation doesn't show which way it moves a threshold.", "threshold_shift_of_all_cells_V": {"mean": -0.132, "standard_error": 0.076, "cells": 128, "mean_from_the_stack_with_no_layer": 0.132}, "r2SCAN": {"vacuum_step_hafnia_less_silica_eV": -1.611, "slab_gap_eV": 2.219, "highest_filled_state_shares": {"O": 0.92, "Si": 0.03, "Hf": 0.01, "Lu": 0.04, "V": 0.0}, "lowest_empty_state_shares": {"O": 0.29, "Si": 0.0, "Hf": 0.03, "Lu": 0.0, "V": 0.69}, "threshold_shift_V": -0.085, "largest_force_left_eV_per_angstrom": 0.546, "dopants": {"Lu": {"effective_coordination_number": 5.23, "oxygen_bond_angstrom": 2.209, "share_of_its_oxygens_on_Si": 0.39, "share_of_its_oxygens_on_Hf": 0.39}, "V": {"effective_coordination_number": 3.61, "oxygen_bond_angstrom": 1.714, "share_of_its_oxygens_on_Si": 0.31, "share_of_its_oxygens_on_Hf": 0.44}}, "Si_O_Si_bridges": 41, "oxygens_on_one_Si": 14, "O_O_bonds": 0}, "structure_from_the_learned_potentials": {"cell_angstrom": [10.5, 10.5, 29.0], "elements": "O O O O O Si Si O O O O O O O Si O O Si O O O Si Si Si Si O O Si O O O Si O Si O O O O O O O Si O O O Si O Si O O Si Si O O Si O Si O O Si Si O O O Si O Si O O Si O Si O O O O Hf Hf O Hf Hf O O O O O O O O Hf O O Hf Hf O Hf O Hf Hf O O O Hf O Hf Hf O Hf O Hf O O O O Hf O Hf Hf O Hf O Hf O Hf O O O O O O O O O O O O O O O Hf Hf Hf O O O Lu O Lu O Lu O O O O O O O V V O Lu O O O V O O V", "tags": "000100001100000111100001011101001111100100100110101111101101001110011110211212212211111222212122211111211222112122121222111211122212112221212112111111111111111111111111", "positions_angstrom": [[8.595, 2.858, 5.025], [7.49, 2.323, 7.335], [4.572, 2.184, 7.62], [0.14, 7.207, 11.317], [8.938, 7.068, 8.276], [7.246, 3.088, 5.926], [4.482, 1.883, 6.03], [7.182, 4.684, 6.209], [7.541, 2.972, 11.395], [4.692, 9.149, 10.135], [0.291, 10.341, 7.69], [3.583, 8.041, 5.573], [9.866, 8.601, 5.983], [5.073, 6.066, 6.137], [10.054, 2.414, 5.627], [9.996, 4.644, 11.481], [8.464, 4.325, 15.136], [4.581, 3.195, 8.995], [0.835, 3.377, 13.653], [5.875, 2.416, 5.346], [7.478, 7.368, 6.175], [3.532, 6.531, 6.177], [8.811, 2.454, 8.257], [6.661, 8.091, 13.992], [6.568, 6.095, 6.712], [8.717, 3.726, 9.208], [4.087, 2.322, 10.262], [2.054, 4.404, 13.61], [2.935, 6.519, 7.698], [3.737, 4.582, 9.152], [10.207, 0.818, 5.289], [3.209, 9.513, 6.161], [5.921, 4.37, 14.645], [0.717, 8.598, 10.779], [1.371, 2.267, 10.934], [1.878, 5.449, 12.364], [9.007, 1.146, 9.208], [2.65, 5.409, 5.363], [6.499, 6.269, 8.333], [6.106, 3.637, 9.338], [4.184, 0.282, 5.785], [2.167, 3.931, 5.904], [1.278, 5.584, 9.733], [8.343, 9.506, 7.802], [10.048, 2.59, 7.237], [7.625, 6.848, 9.347], [4.253, 2.302, 15.486], [9.527, 10.202, 8.699], [7.616, 5.644, 10.46], [0.786, 3.398, 5.201], [7.215, 5.374, 15.129], [2.769, 1.545, 10.766], [10.037, 9.329, 9.945], [2.614, 0.33, 9.715], [0.674, 5.667, 11.265], [2.064, 4.099, 7.539], [3.24, 9.393, 9.382], [3.579, 3.665, 13.304], [1.741, 9.798, 5.565], [7.436, 4.049, 10.152], [8.673, 8.107, 7.007], [3.147, 9.31, 7.763], [2.134, 8.363, 10.023], [6.197, 8.491, 12.443], [6.132, 9.16, 10.964], [3.262, 2.797, 5.5], [2.335, 5.307, 8.61], [7.167, 8.246, 10.054], [6.566, 0.251, 11.16], [7.182, 1.479, 12.072], [0.898, 9.587, 12.076], [0.245, 10.005, 6.099], [3.966, 2.745, 23.908], [5.531, 4.435, 18.444], [3.246, 0.859, 12.2], [1.525, 2.744, 23.969], [9.157, 1.15, 19.818], [2.674, 4.493, 23.543], [9.174, 7.993, 21.954], [2.761, 1.91, 16.995], [0.086, 6.243, 22.444], [9.215, 9.748, 23.905], [7.43, 8.274, 18.852], [10.076, 9.398, 16.146], [10.422, 6.184, 20.338], [5.149, 2.699, 20.335], [1.152, 0.648, 14.069], [9.214, 2.748, 23.907], [6.773, 2.745, 23.962], [2.673, 0.993, 23.542], [6.454, 0.996, 22.144], [10.007, 4.171, 17.833], [7.92, 4.495, 23.536], [5.977, 9.61, 18.73], [1.525, 9.742, 23.967], [0.088, 2.745, 22.438], [9.177, 1.002, 21.951], [0.899, 9.87, 17.89], [9.445, 4.438, 19.758], [1.901, 1.026, 18.731], [5.186, 6.266, 20.29], [10.476, 8.113, 18.284], [2.674, 7.992, 23.544], [2.427, 0.039, 16.538], [6.372, 6.326, 18.496], [5.336, 6.246, 22.434], [6.45, 4.496, 22.145], [7.921, 7.994, 23.536], [7.248, 0.61, 19.105], [9.307, 2.901, 16.196], [3.926, 0.996, 21.957], [7.555, 2.252, 16.967], [6.774, 6.246, 23.96], [3.967, 9.748, 23.914], [9.299, 7.792, 19.76], [3.925, 7.999, 21.958], [3.45, 1.301, 20.0], [7.923, 0.996, 23.534], [1.202, 0.994, 22.153], [0.089, 9.743, 22.438], [2.743, 6.363, 19.78], [3.849, 4.478, 19.773], [2.639, 3.012, 20.297], [5.336, 2.745, 22.436], [6.888, 5.963, 16.606], [2.834, 4.168, 17.928], [1.044, 2.841, 16.34], [1.2, 4.496, 22.157], [1.527, 6.243, 23.975], [3.97, 6.246, 23.911], [9.16, 1.226, 15.165], [6.775, 9.746, 23.962], [4.704, 7.87, 18.347], [4.799, 9.821, 20.316], [9.171, 4.501, 21.952], [3.923, 4.499, 21.954], [9.215, 6.244, 23.916], [10.378, 2.681, 20.333], [1.202, 7.99, 22.156], [6.341, 2.57, 18.571], [5.336, 9.746, 22.439], [1.315, 4.79, 16.807], [2.47, 8.92, 19.383], [6.452, 7.996, 22.146], [6.036, 1.925, 13.223], [8.051, 0.006, 16.476], [10.051, 9.785, 20.248], [3.979, 8.932, 16.012], [7.37, 6.582, 14.048], [10.202, 2.706, 12.067], [7.763, 9.222, 14.516], [10.447, 6.232, 16.209], [5.373, 7.968, 14.91], [8.071, 5.941, 19.421], [9.79, 0.712, 17.94], [0.337, 8.021, 14.164], [5.866, 9.982, 16.821], [4.955, 3.036, 14.138], [3.591, 7.798, 19.9], [7.96, 3.001, 19.662], [9.712, 10.022, 13.869], [2.002, 8.006, 16.478], [2.247, 5.075, 15.073], [8.681, 1.039, 12.534], [2.201, 10.306, 13.122], [3.169, 9.353, 14.046], [4.483, 1.517, 18.217], [0.429, 7.809, 15.797]]}, "structure_after_r2SCAN": {"cell_angstrom": [10.5, 10.5, 29.0], "elements": "O O O O O Si Si O O O O O O O Si O O Si O O O Si Si Si Si O O Si O O O Si O Si O O O O O O O Si O O O Si O Si O O Si Si O O Si O Si O O Si Si O O O Si O Si O O Si O Si O O O O Hf Hf O Hf Hf O O O O O O O O Hf O O Hf Hf O Hf O Hf Hf O O O Hf O Hf Hf O Hf O Hf O O O O Hf O Hf Hf O Hf O Hf O Hf O O O O O O O O O O O O O O O Hf Hf Hf O O O Lu O Lu O Lu O O O O O O O V V O Lu O O O V O O V", "tags": "000100001100000111100001011101001111100100100110101111101101001110011110211212212211111222212122211111211222112122121222111211122212112221212112111111111111111111111111", "positions_angstrom": [[8.595, 2.858, 5.025], [7.49, 2.323, 7.335], [4.572, 2.184, 7.62], [0.105, 7.223, 11.313], [8.938, 7.068, 8.276], [7.246, 3.088, 5.926], [4.482, 1.883, 6.03], [7.182, 4.684, 6.209], [7.464, 2.939, 11.341], [4.674, 9.07, 10.089], [0.291, 10.341, 7.69], [3.583, 8.041, 5.573], [9.866, 8.601, 5.983], [5.073, 6.066, 6.137], [10.054, 2.414, 5.627], [9.944, 4.675, 11.42], [8.31, 4.222, 15.053], [4.565, 3.196, 8.983], [0.947, 3.135, 13.272], [5.875, 2.416, 5.346], [7.478, 7.368, 6.175], [3.532, 6.531, 6.177], [8.811, 2.454, 8.257], [6.512, 7.992, 13.926], [6.568, 6.095, 6.712], [8.712, 3.711, 9.228], [4.094, 2.31, 10.248], [2.04, 4.287, 13.375], [2.935, 6.519, 7.698], [3.718, 4.582, 9.178], [10.207, 0.818, 5.289], [3.209, 9.513, 6.161], [5.776, 4.274, 14.604], [0.689, 8.605, 10.778], [1.316, 2.35, 10.571], [1.853, 5.435, 12.236], [9.014, 1.151, 9.217], [2.65, 5.409, 5.363], [6.499, 6.269, 8.333], [6.088, 3.664, 9.286], [4.184, 0.282, 5.785], [2.167, 3.931, 5.904], [1.217, 5.621, 9.659], [8.343, 9.506, 7.802], [10.048, 2.59, 7.237], [7.626, 6.842, 9.343], [3.976, 2.19, 15.244], [9.527, 10.202, 8.699], [7.599, 5.638, 10.456], [0.786, 3.398, 5.201], [7.079, 5.283, 15.038], [2.709, 1.597, 10.67], [10.014, 9.336, 9.948], [2.631, 0.29, 9.738], [0.627, 5.687, 11.19], [2.064, 4.099, 7.539], [3.226, 9.358, 9.376], [3.614, 3.682, 13.071], [1.741, 9.798, 5.565], [7.398, 4.055, 10.129], [8.673, 8.107, 7.007], [3.147, 9.31, 7.763], [2.101, 8.357, 10.027], [6.093, 8.419, 12.387], [6.092, 9.113, 10.922], [3.262, 2.797, 5.5], [2.335, 5.307, 8.61], [7.176, 8.238, 10.045], [6.502, 0.207, 11.101], [7.117, 1.437, 11.997], [0.859, 9.638, 12.056], [0.245, 10.005, 6.099], [3.581, 2.812, 23.701], [5.169, 4.512, 18.243], [3.014, 1.057, 12.212], [1.139, 2.811, 23.762], [8.671, 1.275, 19.645], [2.288, 4.56, 23.336], [8.789, 8.06, 21.748], [2.382, 1.623, 16.635], [-0.3, 6.31, 22.238], [8.829, 9.815, 23.698], [7.155, 8.385, 18.536], [9.9, 9.421, 16.12], [10.061, 6.23, 20.151], [4.761, 2.753, 20.117], [1.066, 0.585, 14.198], [8.829, 2.815, 23.7], [6.387, 2.812, 23.755], [2.288, 1.06, 23.335], [6.068, 1.063, 21.937], [9.714, 4.198, 17.666], [7.534, 4.562, 23.329], [5.619, 9.636, 18.538], [1.139, 9.809, 23.76], [-0.298, 2.812, 22.232], [8.791, 1.069, 21.744], [0.394, 9.94, 17.935], [9.103, 4.501, 19.536], [1.499, 1.146, 18.478], [4.87, 6.341, 20.092], [10.219, 8.038, 18.136], [2.288, 8.059, 23.338], [2.105, -0.272, 16.541], [6.039, 6.364, 18.298], [4.95, 6.313, 22.228], [6.064, 4.563, 21.938], [7.535, 8.061, 23.33], [6.782, 0.694, 18.995], [9.013, 2.777, 16.204], [3.541, 1.063, 21.75], [7.122, 2.202, 16.755], [6.388, 6.313, 23.753], [3.581, 9.815, 23.707], [8.946, 7.809, 19.546], [3.54, 8.066, 21.751], [3.038, 1.431, 19.772], [7.538, 1.063, 23.327], [0.816, 1.061, 21.946], [-0.296, 9.81, 22.231], [2.398, 6.536, 19.767], [3.469, 4.622, 19.561], [2.259, 3.121, 20.066], [4.95, 2.812, 22.229], [6.741, 5.891, 16.502], [2.441, 4.652, 17.852], [0.77, 2.795, 16.193], [0.814, 4.563, 21.95], [1.141, 6.31, 23.768], [3.584, 6.313, 23.704], [8.882, 1.174, 15.068], [6.389, 9.813, 23.756], [4.341, 7.917, 18.147], [4.437, 9.813, 20.13], [8.786, 4.568, 21.745], [3.537, 4.566, 21.748], [8.829, 6.312, 23.709], [9.969, 2.739, 20.149], [0.816, 8.057, 21.949], [5.915, 2.627, 18.323], [4.95, 9.813, 22.232], [1.021, 4.831, 16.535], [2.082, 9.07, 19.274], [6.066, 8.063, 21.939], [5.978, 1.846, 13.153], [7.662, -0.052, 16.291], [9.739, 9.881, 19.931], [3.701, 8.675, 15.914], [7.238, 6.497, 13.966], [10.133, 2.681, 11.738], [7.581, 9.153, 14.464], [10.047, 6.22, 15.998], [5.223, 7.835, 14.845], [7.718, 6.036, 19.266], [9.337, 0.869, 17.776], [0.06, 8.052, 14.092], [5.476, 10.014, 16.646], [4.85, 2.95, 14.008], [3.236, 7.963, 19.755], [7.578, 3.103, 19.374], [9.585, 10.046, 13.848], [1.834, 7.52, 16.15], [2.074, 4.898, 14.866], [8.624, 0.992, 12.42], [2.102, 10.377, 13.117], [3.14, 9.403, 13.94], [4.038, 1.628, 17.963], [0.192, 7.757, 15.714]]}, "run_times": ["melt and quench of 2 cells with the learned potential PET-MAD, 64 runs (168 atoms): 2,407 to 5,410 s each on 4 vCPUs (AMD EPYC, Intel Xeon).", "r²SCAN relaxation, 128 runs (168 atoms): 108 to 1,601 s each on 16 vCPUs (AMD EPYC, Intel Xeon).", "HSE06 single point, 4 runs (168 atoms): 664 to 1,218 s each on 16 vCPUs (AMD EPYC, Intel Xeon)."]}